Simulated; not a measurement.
{"formula": "Ba3Zn2Al4", "space_group": "C2/m", "property": "orbital make-up of the electronic states", "method": {"name": "r²SCAN, with Löwdin's projections of the states", "program": "our DFT code", "known_error": "In our tests on 61 crystals, our DFT code and VASP agreed within 0.05 eV on a centre and 1 point on a share nine times in ten, but another choice of orbitals often changes a share by 10 to 60% of itself, and typically moves a centre by 0.1 eV, or by 0.3 for an early metal's d and 0.7 for a metal's p."}, "notes": ["Our DFT code projects the states on free atoms' orbitals, made orthogonal by Löwdin's method, and our own script averages over energy, so counts and shares are approximate.", "A shell's centre is the mean energy of the middle 80% of its filled states, over all its element's atoms, and its marks are the means around their 10% and 90% points. Its count includes its share of the bonds, so a formally empty shell has one too.", "In our tests against measurement (in arXiv:1505.05245 and arXiv:2007.11150), r²SCAN put the d states of Zn and Cd 1.6 to 3.2 eV too high.", "Energies are from the Fermi level, and states are counted down to −17 eV. A shell may have gaps between its marks, so its centre is a mean and needn't be a level. Weight in a distant band can pull a mark far out, and the centre too.", "Densities of states are of both spins, and are converged to about 5%, except beside narrow peaks and in dips. Those at the Fermi level are averaged over about 0.1 eV, so beside a steep edge they take in its tail.", "The rest of the states lies in shells that aren't named, such as most elements' outer s, or in no orbital, as between the atoms. Most metals' empty p shells aren't projected on, so their neighbours' counts and shares take in part of that weight.", "The empty d shell of Ba is projected on for the shares, and not for the counts.", "The d shell of Ba is wide enough to take in part of the neighbours' states, so its weight at the Fermi level can be too high.", "These states are calculated without spin–orbit coupling, which would split Ba 5p."], "structure": {"cell": {"a": 12.565, "b": 4.437, "c": 10.136, "beta": 111.97}, "sites": [["Ba", "2a", 0, 0, 0], ["Ba", "4i", 0.4178, 0, 0.3143], ["Zn", "4i", 0.2996, 0, 0.7056], ["Al", "4i", 0.1783, 0, 0.4379], ["Al", "4i", 0.2641, 0, 0.9409]], "relaxed_in": "r²SCAN", "starting_structure": "a calculated one from the Alexandria database"}, "values": {"filled_shells": {"Ba 5p": {"electrons_per_atom": 6.0, "centre_eV": -13.92, "lower_mark_eV": -14.3, "upper_mark_eV": -13.7}, "Zn 3d": {"electrons_per_atom": 10.0, "centre_eV": -7.34, "lower_mark_eV": -7.5, "upper_mark_eV": -7.2}, "Al 3p": {"electrons_per_atom": 3.0, "centre_eV": -1.89, "lower_mark_eV": -6.1, "upper_mark_eV": -0.4}}, "states_at_the_fermi_level_per_eV_per_atom": 0.46, "mean_states_per_eV_per_atom_in_ranges_from_the_fermi_level": {"−1.5 to 0 eV": 0.64, "−0.3 to 0 eV": 0.51, "0 to 0.3 eV": 0.53, "0 to 1.5 eV": 0.49}, "shares_at_the_fermi_level_percent": {"Ba 5d": 43, "Al 3p": 42, "the rest": 14}, "states_at_the_fermi_level_per_eV_per_atom_of_its_element": {"Ba 5d": 0.6, "Zn 3d": 0.007, "Al 3p": 0.44}}, "ground_state": {"method": "r²SCAN", "program": "our DFT code", "energy_above_hull_meV_per_atom": 40, "magnetic_order": "none"}, "notes_on_the_results": {"notes": ["Within 1.5 eV of the Fermi level the density of states, per eV and atom and averaged over about 0.1 eV, is highest (0.86) at −0.75 eV. It stays above half of that from −1.68 to +1.03 eV, which reaches beyond those 1.5 eV. Within 1.5 eV of the Fermi level it is lowest (0.41) at +1.20 eV."]}, "run_times": {"this_property": ["Our DFT code, r²SCAN single point with density of states, 2 runs (9 atoms, 9×9×9 k-mesh, 17×17×17 k-mesh for the density of states): 1.8 to 2.1 min each on 16 vCPUs (AMD EPYC).", "Of these, the runs added for the analysis of the shells (methods run: r²SCAN) used 29 vCPU-minutes.", "Of these, the runs added for the analysis of the Fermi level (methods run: r²SCAN) used 34 vCPU-minutes.", "A calculation may also rest on runs that weren't added for it."]}}